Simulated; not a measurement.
{"material": "amorphous N₄₂W₄₁Si₁₇", "nominal_atomic_percent": {"N": 42.0, "Si": 17.0, "W": 41.0}, "how_its_cells_were_made": "The learned potential PET-MAD-S 1.6 cooled 6 melts of about 100 atoms (starting temperature 3200 to 3700 K) at 71 to 81 K/ps, with its pressure corrected to DFT's, to 45% of their starting temperature, and then to 300 K in a few ps. VASP, in r²SCAN at one k-point, without spin, then relaxed each glass's atoms and volume at 0 K. Springs keep nitrogen atoms from pairing while a cell is hot, so a real melt might lose that nitrogen as gas. So fast a quench leaves more disorder than a real glass has, and the composition may really crystallise or unmix. A quench can leave far fewer Si–N bonds than a sputtered film has.", "cell": "Number 4 of 6. One cell's values scatter about the glass's.", "atoms_in_the_cell": {"N": 42, "Si": 17, "W": 41}, "structure": {"method": "A learned potential's quench, relaxed in r²SCAN by VASP.", "cubic_cell_side_angstrom": 10.845, "positions_angstrom": {"N": [[9.98, 5.1, 1.67], [7.4, 8.03, 5.12], [4.38, 9.21, 3.49], [9.46, 1.73, 8.67], [0.49, 9.25, 4.64], [1.48, 5.35, 7.35], [1.0, 1.21, 8.13], [1.59, 1.95, 0.56], [0.29, 5.41, 10.12], [7.67, 8.07, 10.6], [10.16, 7.78, 1.33], [3.43, 0.28, 6.98], [6.48, 7.59, 2.35], [5.33, 5.4, 6.85], [10.16, 7.29, 6.06], [4.77, 2.9, 0.2], [10.37, 7.94, 9.63], [2.76, 8.74, 6.07], [3.72, 0.77, 9.52], [3.08, 5.37, 0.64], [5.57, 8.88, 8.69], [7.55, 2.99, 0.6], [3.74, 8.08, 0.97], [8.53, 9.69, 8.32], [1.55, 0.87, 3.93], [1.74, 5.03, 3.17], [2.84, 3.8, 9.14], [6.27, 0.94, 9.3], [1.93, 8.56, 8.44], [6.07, 10.66, 6.51], [7.84, 5.55, 5.82], [0.04, 2.79, 2.56], [6.09, 5.7, 0.28], [4.33, 6.75, 9.4], [7.16, 2.29, 6.84], [3.87, 6.66, 3.27], [3.83, 1.05, 1.73], [6.08, 1.89, 2.62], [4.31, 0.97, 4.55], [5.17, 8.07, 6.13], [7.47, 7.25, 7.87], [4.35, 3.94, 2.71]], "Si": [[4.7, 2.5, 1.82], [5.93, 1.63, 4.31], [3.29, 5.26, 2.38], [0.69, 4.3, 2.0], [2.28, 8.99, 1.54], [4.94, 2.07, 9.57], [8.31, 9.61, 10.05], [0.39, 3.04, 5.36], [0.76, 6.35, 3.98], [5.39, 4.43, 4.04], [7.17, 6.11, 1.56], [3.05, 6.93, 10.66], [7.6, 1.85, 1.93], [3.94, 3.32, 6.25], [8.94, 4.86, 3.06], [4.77, 7.91, 2.41], [8.6, 10.71, 3.47]], "W": [[7.94, 1.69, 9.89], [4.47, 6.34, 5.35], [1.17, 6.79, 8.75], [3.9, 8.05, 7.73], [7.37, 4.4, 10.07], [2.45, 8.14, 4.12], [10.75, 0.43, 5.01], [6.37, 7.02, 9.48], [2.07, 4.78, 5.49], [2.52, 1.4, 5.72], [4.94, 10.62, 8.18], [7.02, 8.88, 6.78], [3.56, 5.32, 7.82], [10.82, 9.03, 2.73], [9.82, 5.26, 5.35], [0.51, 0.9, 2.06], [6.02, 3.74, 7.75], [9.58, 3.03, 0.94], [0.08, 1.27, 10.07], [9.33, 2.65, 6.83], [2.6, 0.29, 0.34], [9.45, 7.82, 7.9], [0.83, 8.67, 6.56], [9.31, 2.44, 3.88], [2.14, 10.5, 8.62], [7.76, 0.69, 5.72], [1.56, 3.18, 7.7], [9.19, 8.83, 5.09], [8.34, 8.46, 1.81], [0.35, 9.37, 10.83], [9.98, 3.9, 9.21], [9.06, 0.09, 1.04], [8.23, 5.37, 7.77], [1.47, 3.79, 10.56], [4.29, 9.85, 5.47], [7.26, 6.33, 4.08], [3.1, 10.81, 3.14], [9.46, 6.39, 10.83], [4.68, 4.63, 10.09], [10.26, 10.74, 7.59], [7.43, 3.65, 5.34]]}}, "density": {"method": "The volume that VASP's r²SCAN gave after the learned potential's quench.", "known_error": "Against 31 measured amorphous metals it was 3% high on average, and its root-mean-square error in a change was 9%.", "g_per_cm3": 11.2}, "resistivity": {"method": "Calculated by the Kubo–Greenwood formula, in r²SCAN without spin, by our plane-wave PAW DFT code, at 500 eV on a shifted 3×3×3 mesh. The formula's delta function is broadened to a half-width of 0.1 eV at 1/e of its height. The conductivity is averaged over the axes. The structure is VASP's relaxed one, with no thermal motion, so the temperature enters only by the Fermi function. Spin–orbit coupling, localisation beyond the cell, and a real sample's impurities, voids and surfaces are left out.", "known_error": "Our check covered only alloys that are at least half metal, which this isn't. One paper's six films of Ta, W or Mo, with over half Si and N, came out at 0.4 to 1.1 of their measured values.", "cautions": ["Some of these results are doubtful; see the notes after them."], "at_300_k_microohm_cm": 497.0, "at_other_broadenings_microohm_cm": {"0.05 eV": 604.0, "0.2 eV": 444.0, "0.4 eV": 375.0}, "notes_on_the_results": {"cautions": ["In this cell, the program found no broadening at which the conductivity is level at 300 K.", "Halving or doubling the broadening changes it by over a fifth, so it isn't converged."]}}, "density_of_states": {"method": "Our sums over the same levels, in r²SCAN without spin, by our plane-wave PAW DFT code, each broadened by exp(−x²/s²) with s = 0.15 eV, and counting both spins.", "known_error": "It wasn't checked against measurements. A measured Sommerfeld coefficient is larger than the bare one, by the electrons' coupling to vibrations and spins.", "at_the_fermi_level_per_ev_and_atom": 0.3}, "run_times": ["r²SCAN ground state and Kubo–Greenwood sums in our DFT code (100 atoms): 143 s on 16 vCPUs (AMD EPYC)."]}